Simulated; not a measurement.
{"material": "amorphous Sb₂₇Se₇₃", "family": "selector and phase-change alloys", "design": {"base": "Se", "second": "Sb", "second_percent": 27, "third": null, "third_percent": 0, "fourth": null, "fourth_percent": 0}, "nominal_atomic_percent": {"Sb": 27.0, "Se": 73.0}, "method": "One cell of this glass, which learned potentials quenched from the melt and DFT then relaxed. One cell's values scatter about the glass's. The melts were cooled under a load, which was chosen to bring six trial glasses near their measured densities. So fast a quench leaves more disorder than a real glass has, and the composition may really crystallise or unmix. VASP then calculated the cells in r²SCAN+rVV10 at one k-point, without spin. A cell counts as relaxed if no force is over 0.15 eV/Å. A learned potential proposes how the ions follow a strain or a field, and directions in which it slides are pinned. That can leave one cell's modulus a fifth too high. The moduli are Voigt's averages, an upper bound. Neighbours are counted within 0.4 Å of the sum of their covalent radii but not across four-membered rings, and their means are over the atoms. The mean bond length averages each kind of bond's median. The formation energy is from the elements' crystals and molecules, whose runs had their own cutoff and k-meshes, with no correction. The electrons' responses are plain r²SCAN's. The spectrum is of independent electrons on a finer mesh, with the empty bands raised by HSE06's shift. Tauc's line is fitted where α is 100,000 to 400,000 per cm. The index is at 1550 nm, from that spectrum alone. The index leaves out the defects' absorption, below the Tauc gap or under 0.25 eV in r²SCAN. A nearly gapless cell's index can be a fifth from the others'.", "check_against_measurements": {"summary": "Against measurements on chalcogenide films and glasses, this method's mean error, and its root-mean-square error in a change, were: density 3% low and 4% (32 cases, and 1 with no value); Young's modulus 14% low and 20% (32 cases); index 7% high and 11% (18 cases); dielectric constant κ 4% high and 24% (8 cases, and 2 with no value); Tauc gap 22% low and 29% (27 cases). Over amorphous materials of all sorts, they were 1% high and 2% for 50 bond lengths, and 1% high and 13% for 53 coordination numbers. Between like materials the Tauc gap did no better than predicting no change. There were too few cases to judge dielectric constant κ. No formation energy or thermal conductivity was compared.", "properties": {"density": {"bar": "met", "least_change_taken_as_resolved": "10%"}, "Young's modulus": {"bar": "missed, with an error in a change of 20%, against a bar of 13% and 44% for predicting no change", "least_change_taken_as_resolved": "22%"}, "refractive index": {"bar": "missed, with an error in a change of 11%, against a bar of 3.5% and 22% for predicting no change", "least_change_taken_as_resolved": "13%"}, "mean bond length": {"bar": "missed, with an error in a change of 2.7% among films, against a bar of 2% and 22% for predicting no change", "least_change_taken_as_resolved": "4%"}, "mean coordination number": {"bar": "missed, with an error in a change of 13% (15% among films), against a bar of 10% and 69% for predicting no change", "least_change_taken_as_resolved": "17%"}}, "failed": {"Tauc gap, between like materials": "an error in a change of 29%, against a bar of 9% and 24% for predicting no change"}}, "atoms_in_the_cell": {"Sb": 26, "Se": 71}, "density_g_per_cm3": 4.93, "youngs_modulus_gpa": 16.407, "mean_bond_length_angstrom": 2.578, "formation_energy_ev_per_atom": -0.076, "bulk_modulus_gpa": 14.587, "shear_modulus_gpa": 6.25, "failures": [], "structure_from_the_learned_potential": {"cubic_cell_side_angstrom": 13.963, "positions_angstrom": {"Sb": [[9.696, 12.11, 9.919], [13.169, 0.362, 10.845], [11.925, 4.906, 6.118], [1.662, 11.539, 12.058], [1.46, 6.281, 4.553], [1.409, 12.371, 8.162], [12.985, 2.128, 3.129], [8.885, 9.742, 1.101], [13.799, 7.089, 13.353], [3.793, 9.493, 9.435], [13.136, 1.351, 7.031], [6.74, 13.096, 7.669], [7.248, 1.952, 2.118], [11.748, 10.444, 3.507], [2.989, 1.673, 12.684], [1.121, 13.034, 4.371], [10.89, 13.086, 0.145], [2.328, 2.513, 8.879], [10.969, 6.748, 10.764], [11.742, 6.501, 2.169], [3.9, 8.353, 13.195], [1.037, 13.74, 0.606], [4.055, 5.948, 7.842], [8.266, 3.442, 5.113], [3.201, 9.727, 5.561], [10.463, 2.976, 9.591]], "Se": [[8.923, 7.981, 7.06], [7.916, 2.302, 9.044], [4.142, 11.642, 7.946], [9.185, 2.56, 0.516], [11.004, 9.067, 6.573], [13.378, 2.867, 9.442], [1.566, 1.442, 2.558], [3.922, 12.391, 4.498], [10.644, 4.082, 3.963], [10.476, 0.728, 10.982], [4.902, 2.6, 8.145], [1.217, 5.751, 11.57], [12.412, 9.018, 8.43], [4.933, 5.613, 5.379], [2.312, 7.96, 7.324], [1.664, 4.78, 7.789], [1.844, 0.648, 6.65], [0.275, 11.709, 2.108], [4.777, 2.77, 0.411], [12.054, 9.016, 1.386], [1.505, 9.143, 13.838], [3.868, 12.708, 0.915], [9.379, 12.851, 7.123], [11.839, 4.875, 12.579], [2.128, 13.821, 10.565], [8.606, 0.304, 13.896], [12.865, 6.751, 8.876], [7.094, 2.122, 11.227], [3.118, 7.008, 10.964], [7.854, 4.189, 12.042], [10.482, 2.299, 7.094], [7.073, 4.389, 3.001], [9.459, 11.47, 12.709], [8.102, 8.807, 11.754], [12.405, 0.019, 4.592], [9.413, 5.712, 7.263], [3.793, 3.397, 10.941], [4.65, 10.451, 11.869], [4.611, 13.908, 2.87], [13.019, 11.9, 12.112], [12.221, 8.624, 11.983], [7.421, 7.508, 0.588], [0.141, 3.379, 5.113], [7.137, 12.458, 10.151], [12.682, 12.993, 8.475], [10.172, 5.819, 0.03], [9.419, 9.214, 9.891], [8.549, 1.027, 4.186], [1.156, 5.353, 2.076], [9.23, 9.202, 3.74], [6.015, 8.153, 7.796], [3.454, 6.073, 1.829], [9.635, 6.871, 3.662], [6.137, 7.673, 2.522], [5.823, 8.874, 5.589], [10.042, 12.17, 2.489], [13.147, 1.596, 13.567], [13.002, 7.118, 4.885], [1.222, 10.037, 9.99], [3.848, 3.622, 4.816], [4.336, 5.023, 13.935], [6.806, 11.182, 1.762], [0.543, 10.936, 5.967], [2.157, 8.561, 3.459], [4.99, 9.684, 2.014], [7.199, 5.495, 10.107], [0.767, 3.289, 13.106], [5.027, 13.649, 13.137], [6.286, 7.423, 11.006], [7.811, 11.114, 6.412], [5.219, 2.047, 5.858]]}}, "structure_relaxed_by_dft": {"cubic_cell_side_angstrom": 14.35, "positions_angstrom": {"Sb": [[10.125, 12.751, 10.442], [13.948, 0.425, 11.082], [12.22, 5.054, 6.31], [1.987, 11.779, 12.155], [1.433, 6.445, 4.778], [1.557, 12.665, 8.241], [13.538, 2.32, 3.501], [8.964, 9.941, 1.074], [0.09, 7.525, 13.785], [3.803, 9.685, 9.412], [13.654, 1.319, 7.346], [7.049, 13.599, 8.243], [7.218, 2.011, 2.502], [11.997, 10.663, 3.478], [3.044, 1.627, 13.078], [1.078, 13.518, 4.45], [10.846, 13.396, 0.278], [2.747, 2.788, 9.033], [11.551, 7.283, 11.038], [12.148, 6.668, 2.262], [4.125, 8.351, 13.156], [0.505, 14.017, 0.549], [4.146, 6.289, 7.837], [8.648, 3.594, 5.385], [3.064, 9.958, 5.546], [10.739, 2.757, 9.824]], "Se": [[9.223, 8.541, 7.182], [8.233, 2.246, 9.325], [4.196, 11.863, 8.03], [9.055, 2.363, 0.697], [11.269, 9.68, 6.575], [14.119, 2.757, 9.612], [1.575, 1.438, 2.872], [3.741, 12.726, 4.085], [11.0, 4.114, 4.177], [10.932, 0.73, 11.479], [5.295, 3.653, 8.47], [1.291, 5.931, 12.13], [12.673, 9.684, 8.481], [4.698, 5.799, 5.291], [2.183, 8.284, 7.336], [1.84, 5.078, 8.247], [2.045, 0.511, 6.657], [0.119, 12.083, 2.279], [4.774, 2.827, 0.403], [12.366, 9.168, 1.402], [1.876, 9.433, 14.061], [3.751, 12.788, 0.332], [9.524, 13.319, 7.393], [12.459, 4.714, 13.181], [2.238, 14.148, 10.669], [8.562, 0.168, 14.313], [13.096, 7.413, 8.899], [7.303, 2.352, 11.488], [3.014, 7.134, 11.068], [8.321, 4.359, 12.222], [10.951, 1.94, 7.394], [7.366, 4.474, 3.291], [10.135, 11.586, 12.94], [8.349, 8.96, 11.972], [12.878, 0.088, 4.695], [9.532, 6.252, 7.02], [3.633, 3.466, 11.414], [4.942, 10.422, 11.822], [4.275, 14.084, 2.343], [13.873, 12.353, 12.941], [12.912, 9.031, 12.317], [7.67, 7.709, 0.481], [0.095, 3.497, 5.711], [7.536, 12.9, 10.692], [13.168, 13.341, 9.059], [10.727, 5.648, 0.168], [9.961, 9.248, 10.301], [8.613, 1.125, 4.527], [1.294, 5.301, 2.328], [9.495, 9.294, 3.664], [6.204, 8.615, 7.627], [3.561, 6.122, 1.918], [9.915, 6.984, 3.617], [6.3, 7.77, 2.41], [5.609, 8.957, 5.404], [10.192, 12.402, 2.614], [12.749, 1.326, 0.376], [13.266, 7.167, 5.105], [1.244, 10.36, 10.104], [3.966, 3.557, 5.135], [4.328, 5.096, 14.342], [6.908, 11.299, 1.955], [0.368, 11.465, 6.025], [1.999, 8.652, 3.54], [5.137, 9.736, 1.85], [8.064, 5.75, 10.312], [13.957, 3.485, 0.141], [4.959, 14.119, 13.202], [6.716, 7.563, 10.905], [7.994, 11.488, 7.071], [5.647, 2.536, 6.412]]}}, "run_times": ["melt and quench on a learned NEP in LAMMPS, and an anneal on PET-MAD-S 1.6, 6 runs (97 to 103 atoms): 683 to 880 s each on 4 vCPUs (Intel Xeon).", "r²SCAN+rVV10 relaxation in VASP, 6 runs (97 to 103 atoms): 766 to 1,634 s each on 16 vCPUs (AMD EPYC, Intel Xeon).", "a step, with no result, 4 runs: 73 to 148 s each on 16 vCPUs (AMD EPYC, Intel Xeon).", "r²SCAN+rVV10 elastic constants in VASP, 6 runs (97 to 103 atoms): 777 to 1,485 s each on 16 vCPUs (AMD EPYC, Intel Xeon).", "HSE06 levels in VASP, 4 runs (97 to 103 atoms): 166 to 313 s each on 16 vCPUs (AMD EPYC, Intel Xeon).", "r²SCAN optical spectrum in VASP, 4 runs (97 to 103 atoms): 617 to 1,154 s each on 16 vCPUs (AMD EPYC, Intel Xeon)."]}